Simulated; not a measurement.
{"formula": "Ti4C2AsTe", "space_group": "P-6m2", "property": "Bader charges", "method": {"name": "r²SCAN, with Bader's analysis of the density", "program": "our DFT code", "known_error": "In our tests on over 100 crystals, our DFT code's and VASP's mean charges of an element differed by 0.01 e in the median, and by about 0.3 e at most, in perchlorates, where our DFT code's match a calculation with all the electrons."}, "notes": ["Sites are numbered by element in the order of the structure's list, and are given only where an element's atoms differ by 0.05 e or more.", "A Bader charge is not an oxidation state: in a salt it's usually smaller, and in an alloy it also counts how the atoms share the space.", "Our own script averages the atoms' charges, and gives any maximum of the density on a bond between two like atoms of a non-metal or metalloid to those atoms.", "Electrons between the atoms, as in an electride, count as an atom's unless the density has a maximum there.", "The values leave out spin–orbit coupling."], "structure": {"cell": {"a": 3.284, "c": 12.135}, "sites": [["Ti", "2g", 0, 0, 0.329], ["Ti", "2h", "1/3", "2/3", 0.1481], ["C", "2i", "2/3", "1/3", 0.2406], ["As", "1a", 0, 0, 0], ["Te", "1d", "1/3", "2/3", 0.5]], "relaxed_in": "r²SCAN", "starting_structure": "a calculated one from the Open Quantum Materials Database"}, "values": {"mean_charges_e": {"Ti": 1.57, "C": -2.05, "As": -1.22, "Te": -0.97}, "charges_of_unlike_sites_e": {"Ti1": 1.54, "Ti2": 1.6}, "mean_basin_volumes_Å3": {"Ti": 9.3, "C": 14.4, "As": 21.8, "Te": 25.6}}, "ground_state": {"method": "r²SCAN", "program": "our DFT code", "energy_above_hull_meV_per_atom": 84, "magnetic_order": "none"}, "run_times": {"this_property": ["Our DFT code, r²SCAN single point with Bader charges (8 atoms, 900 k-points): 34 s on 4 vCPUs (AMD EPYC)."]}}